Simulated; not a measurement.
{"formula": "LiCuVO4", "space_group": "Imma", "property": "relaxed structure and ground state", "method": {"name": "PBE+D3", "program": "dft", "in_general": "The crystal is relaxed with density functional theory in a plane-wave PAW code, using PBE+D3, with spin. That is PBE, a GGA functional, with the D3(BJ) correction for dispersion forces. DFT starts from a learned potential's guess (PET-MAD or PET-OMat) where that lies near the starting structure, and from the starting structure too where the guess goes far. A few collinear magnetic orders are tried wherever a moment survives, and the relaxation keeps the starting symmetry unless such an order lowers it. All this is at 0 K, for perfectly ordered crystals, without zero-point energy, spin–orbit coupling or a Hubbard U."}, "values": {"volume_Å3_per_atom": 10.21, "density_g_per_cm3": 4.31, "formation_energy_eV_per_atom": -1.822, "band_gap_eV": 0.53, "least_direct_gap_eV": 0.53, "magnetic_order": "antiferromagnetic", "net_spin_moment_μB_per_formula_unit": 0.0, "largest_atomic_spin_moment_μB": 0.58}, "structure": {"cell": {"a": 5.656, "b": 5.749, "c": 8.792}, "sites": [["Li", "4c", 0.25, 0.25, 0.25], ["Cu", "4a", 0, 0, 0], ["V", "4e", 0, 0.25, 0.6158], ["O", "8h", 0, 0.0127, 0.7262], ["O", "8i", 0.2365, 0.25, 0.0006]], "relaxed_in": "PBE+D3", "starting_structure": "a measured one from the Crystallography Open Database", "before_relaxation": {"space_group": "Imma", "cell": {"a": 5.662, "b": 5.809, "c": 8.758}, "sites": [["Li", "4c", 0.25, 0.25, 0.25], ["Cu", "4a", 0, 0, 0], ["V", "4e", 0, 0.25, 0.614], ["O", "8h", 0, 0.0164, 0.7252], ["O", "8i", 0.2352, 0.25, 0.0007]]}}, "measured": ["Measured at an unlisted temperature: a = 5.662 Å, b = 5.809 Å and c = 8.758 Å (Acta Crystallographica C 45, 1205, 1989; COD 1000251). The relaxed volume is 0.8% smaller. In the measured cell, the relaxed fractional coordinates put every atom within 0.03 Å of its measured place."], "notes_on_the_results": {"notes": ["Relaxed LiCuVO₄: space group Imma, 14 atoms in the primitive cell, 10.21 Å³ per atom, 4.31 g/cm³", "Neighbours: Li has 6 O (4 at 2.08 and 2 at 2.19 Å) [LiO₆ octahedron, angles 86 to 94°]. Cu has 6 O (4 at 1.96 and 2 at 2.41 Å) [CuO₆ octahedron, uneven bonds, angles 86 to 94°]. V has 4 O (2 at 1.67 and 2 at 1.81 Å) [VO₄ tetrahedron]. O1 has 1 V at 1.67 Å, 2 Li at 2.08 Å and 1 Cu at 2.41 Å. O2 has 1 V at 1.81 Å, 2 Cu at 1.96 Å and 1 Li at 2.19 Å. The shortest Li–Li distance is 2.83 Å, Cu–Cu 2.87 Å, Li–Cu 2.98 Å, Cu–V 3.33 Å, Li–V 3.41 Å and V–V 3.52 Å.", "Formation energy: −1.822 eV per atom, from bcc Li (space group Im-3m), fcc Cu (space group Fm-3m), bcc V (space group Im-3m) and O₂ molecules.", "Magnetism: antiferromagnetic, with no net moment. Spins are opposed in half of the Cu–Cu pairs at 2.87 Å. The spins form (011) layers 2.4 Å apart, two up and two down. The moments within atomic spheres, whose radii are about 0.4 of each atom's shortest bond and so grow with it, are Cu ±0.58; O2 ±0.13 and 0.00 μB.", "This is the lowest state found from nine collinear starts. On the structure relaxed from parallel spins, rougher runs with fewer k-points give the states these energies in meV per Cu, by the share of Cu–Cu pairs that are opposed: this order (half at 2.88 Å, half at 5.22 Å and none at 5.66 Å), −11.7; half at 2.88 Å, half at 5.22 Å and all at 5.66 Å, −11.3; parallel, 0; none at 2.88 Å, half at 5.22 Å and all at 5.66 Å, +0.4; all at 2.88 Å, half at 5.22 Å and all at 5.66 Å, +4.5. With each relaxed and with the full k-points, this state lies 12.5 meV per Cu below parallel spins. The list leaves out further states, from +0.9 up.", "Band gap (PBE+D3): 0.53 eV, direct. That is in the zone of the magnetic cell, which is twice as large as the crystal's primitive cell and folds its bands."]}, "run_times": {"this_calculation": ["PBE+D3 single point, 12 runs: from 6 s (14 atoms, 72 k-points, light settings) to 44 s (28 atoms, 54 k-points, spin-polarised, light settings) on 4 vCPUs (AMD EPYC), summing to 3.3 min.", "PBE+D3 single point, 5 runs (28 atoms, spin-polarised): from 7 s to 29 s (both of those: 64 k-points, light settings) on 16 vCPUs, summing to 83 s.", "PBE+D3 relaxation, 2 runs (spin-polarised): 9 s (14 atoms, 5×5×5 k-mesh, 7 steps) and 17 s (28 atoms, 64 k-points, 5 steps) on 16 vCPUs.", "PBE+D3 single point with band energies, 2 runs (28 atoms, 192 k-points, spin-polarised): 21 s (bands at 16 k-points) and 43 s (bands at 131 k-points) on 16 vCPUs (AMD EPYC).", "s-dftd3, D3 dispersion energies at several volumes (14 atoms): 1 s on 4 vCPUs (AMD EPYC).", "Together these used 59 vCPU-minutes."]}}